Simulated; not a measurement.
{"formula": "SrPd2Zn2", "space_group": "I4/mmm", "property": "relaxed structure and formation energy", "method": {"name": "r²SCAN", "program": "dft", "known_error": "On alloys and other crystals with few anions or none in our tests, it missed measured formation enthalpies by 0.05 eV per atom and volumes by 1.5% on average. Its competing phases and elements may have used any of our builds. Put on one zero, their energies agreed within 0.13 meV per atom in nine of ten, but about one magnetic run in fifty ended in another state."}, "notes": ["A learned potential took the relaxation's first steps, and DFT finished it. No distortion of lower symmetry was looked for, except any that an order of spins or orbitals brings, so the crystal may be unstable against one.", "The hull is built from a list of measured and predicted phases of these elements, in the same method. Most of those were relaxed by a learned potential and then loosely by DFT, which in a few left the potential's cell as it was.", "In our tests the cohesive energies of 22 transition metals missed by 0.4 eV per atom on average, and a compound carries its elements' errors in proportion.", "The states at the Fermi level are averaged over about 0.1 eV.", "A label such as Pd1 counts that element's sites, in the structure's order.", "The formation energy is relative to fcc Sr (ferromagnetic in r²SCAN, unlike the real metal; the moments lower that metal by about 8 meV per Sr atom), fcc Pd (ferromagnetic in r²SCAN, unlike the real metal; the moments lower that metal by about 10 meV per Pd atom) and hcp Zn.", "Our list of phases has no other structure of this formula, so none was compared."], "structure": {"cell": {"a": 4.294, "c": 21.368}, "sites": [["Sr", "4e", 0, 0, 0.1303], ["Pd", "4d", 0, 0.5, 0.25], ["Pd", "4e", 0, 0, 0.434], ["Zn", "4c", 0, 0.5, 0], ["Zn", "4e", 0, 0, 0.3141]], "relaxed_in": "r²SCAN", "before_relaxation": {"source": "a calculated one from the Alexandria database", "space_group": "I4/mmm", "cell": {"a": 4.331, "c": 21.636}, "sites": [["Sr", "4e", 0, 0, 0.1291], ["Pd", "4d", 0, 0.5, 0.25], ["Pd", "4e", 0, 0, 0.4337], ["Zn", "4c", 0, 0.5, 0], ["Zn", "4e", 0, 0, 0.3153]]}}, "values": {"formation_energy_eV_per_atom": -0.592, "energy_above_hull_meV_per_atom": 16, "cohesive_energy_eV_per_atom": 3.18, "band_gap_eV": 0.0, "states_at_fermi_level_per_eV_per_atom": 0.33, "unenhanced_sommerfeld_coefficient_mJ_per_K2_per_mol_of_atoms": 0.78, "density_g_per_cm3": 7.27, "volume_Å3_per_atom": 19.7, "magnetic_order": "none", "dimensions_of_bonding": 3, "is_polar": false, "nearest_neighbours_Å": {"Pd–Zn": 2.55, "Sr–Zn": 3.26}, "neighbours": {"Sr": "8 Zn (4 at 3.26 and 4 at 3.52 Å) and 8 Pd (4 at 3.33 and 4 at 3.34 Å)", "Pd1": "4 Zn at 2.55 Å, 4 Pd at 3.04 Å and 4 Sr at 3.34 Å [distorted cuboctahedron]", "Pd2": "5 Zn (1 at 2.56 and 4 at 2.57 Å), 1 Pd at 2.82 Å and 4 Sr at 3.33 Å", "Zn1": "4 Pd at 2.57 Å, 4 Zn at 3.04 Å and 4 Sr at 3.52 Å", "Zn2": "5 Pd (4 at 2.55 and 1 at 2.56 Å) and 4 Sr at 3.26 Å"}, "lowest_mixture_of_other_formulas": [{"formula": "SrPd3Zn2", "space_group": "P6/mmm", "share_of_atoms": 0.4, "formation_energy_eV_per_atom": -0.676, "structure_is_from": "Alexandria"}, {"formula": "SrPd2Zn3", "space_group": "P6/mmm", "share_of_atoms": 0.4, "formation_energy_eV_per_atom": -0.558, "structure_is_from": "OQMD"}, {"formula": "SrPdZn", "space_group": "P6_3/mmc", "share_of_atoms": 0.2, "formation_energy_eV_per_atom": -0.573, "structure_is_from": "Alexandria"}], "energy_above_that_mixture_meV_per_atom": 16}, "notes_on_the_results": {"notes": ["The relaxed crystal is itself among the listed phases, one from Alexandria.", "No lower state came from starting with parallel spins."]}, "run_times": {"relaxation_and_ground_state": ["The learned potential PET-MAD, first guess at the structure, which DFT may not use (10 atoms): 15 s on 4 vCPUs (AMD EPYC).", "r²SCAN single point, 5 runs (10 atoms): from 9 s (243 k-points, light settings) to 20 s (512 k-points) on 4 vCPUs (AMD EPYC), summing to 69 s.", "r²SCAN relaxation (10 atoms, 243 k-points, 5 steps): 9 s on 16 vCPUs (AMD EPYC).", "r²SCAN single point with band energies (10 atoms, 243 k-points, bands at 127 k-points): 8 s on 16 vCPUs (AMD EPYC).", "Together these used 10 vCPU-minutes."]}}